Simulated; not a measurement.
{"reaction": "[WO₂(C₂H₃O₂)(OH)₂(H₂O)]⁻ + C₂H₄O₂ ⇌ [WO₂(C₂H₃O₂)₂(OH)(H₂O)]⁻ + H₂O", "what": "Exchange of hydroxide, oxide or water for C₂H₄O₂, to give W(VI) with 2 × acetate, at a net charge of −1", "ligand": {"name": "acetate", "as_a_neutral_molecule": "C₂H₄O₂", "SMILES_without_its_movable_protons,_and_with_its_donors_numbered": "[O-:1]C(C)=[O:2]"}, "about": "An equilibrium in water at 25 °C and infinite dilution, of the sort that decides what wet etches, cleans and polishes dissolve and keep in solution. A complex here has one central atom, and is given in its lowest form found, with whatever number of bound waters that has. Ions and ligands are crossed to fill series, so many of these species would really precipitate, polymerise or react further, or form too slowly to be seen, and none of that is considered.", "series": ["Exchange of hydroxide, oxide or water for C₂H₄O₂, to give M(VI) with 2 × acetate, at a net charge of −1", "Exchange of hydroxide, oxide or water for L, with a charge of 0, to give W(VI) with 2 × L, at a net charge of −1", "Exchange of hydroxide, oxide or water for C₂H₄O₂, to give W(VI) with n × acetate, at a net charge of −1", "Exchange of hydroxide, oxide or water for C₂H₄O₂, to give W(VI) with 2 × acetate, at a net charge of q"], "method": {"solvent": "There are two models of the water, both inside a continuum. The fuller one gives each solute 12 explicit outer waters, beyond any that are bound to its centre. The other has no outer waters. The continuum has no hydrogen bonds, and hydrates small or highly charged ions too weakly, so without outer waters a reaction that neutralises charge is often too favourable by many powers of ten.", "structures": "The learned potential OrbMol-v2, with a cheap continuum and corrections from DFT, searched the number of bound waters, the donors, the protons' places, the shape and the conformation. The lowest forms were then relaxed in B3LYP-D4 by PySCF, in C-PCM water with SMD's radii, with def2-SVP on H to F, def2-TZVP on heavier atoms (less the main groups' f functions), and diffuse functions on N, chalcogens and halogens. They were ranked by their free energy in ωB97M-V, the main method, less 8 kJ/mol for each bound water, which is our estimate of its gain from outer waters. The lowest was given outer waters, as were any close second and any likely form with one or two more bound waters, which may last only among outer ones. The lowest of those was then taken, by that method and the potential's vibrations, or by DFT's own where those were in doubt. It's used in every method. The model with no outer waters uses the form from which that cluster was begun, which needn't be its own lowest. Except under its clusters, a species is described below as it is with no outer waters.", "outer_waters": "The learned potential searched about 250 arrangements of the outer waters on that form, and B3LYP-D4 relaxed the whole of the likeliest cluster in which the solute keeps its protons and ligands. Its vibrations are from one-sided differences of DFT's forces, less the potential's estimate of their anharmonic error. A solute X has the chemical potential of X(H₂O)₁₂, less that of (H₂O)₁₂ at a twelfth of the liquid's concentration. One minimum so stands for the liquid's many arrangements. Bound waters may come off as it relaxes, which leaves more than 12 outer ones, and those further ones are subtracted at water's own chemical potential. The solute's conformation isn't searched again among the waters, so it may keep an inner hydrogen bond that they would really open. A free ligand, or an ion with only water's ligands, usually has the mean of two or three independent searches. Any CCSD(T) value with outer waters is ωB97M-V's, plus what CCSD(T) changes in the reaction without them, in which each proton is for this counted as H₃O⁺ less H₂O. There is none if a species has another form among the waters.", "free_energies": "All methods share the terms for nuclear motion: a rigid rotor with B3LYP-D4's unscaled harmonic vibrations, from differences of its forces, with Grimme's free-rotor entropy for modes under about 100 cm⁻¹. Small imaginary wavenumbers, which waters' nearly free turns often give, count as real. The terms include the spin's multiplicity and the symmetry number, which for a complex and its clusters is that of its donors on the nearest ideal polyhedron, halved if it's chiral and its ligand isn't. A linear complex has the whole molecule's, if that is larger. Other forms, conformers and orbital degeneracy aren't counted. Solutes are at 1 mol/L, and water is the pure liquid.", "stand_ins": "So it searched again, with a closed-shell element standing in for the centre, for the forms and outer waters of [WO₂(C₂H₃O₂)(OH)₂(H₂O)]⁻, and for the forms and outer waters of [WO₂(C₂H₃O₂)₂(OH)(H₂O)]⁻. DFT relaxed both results with the real element, and the second was taken if it was clearly lower or a new form.", "energies": "Final energies are single points by PySCF, in the def2-TZVPD basis with density fitting, in SMD's continuum of water at 25 °C, with SMD18's radii for Br and I and at least 2 Å for each metal. Elements past Kr have def2's scalar-relativistic core potentials, and there is no other relativity, no spin–orbit coupling and no counterpoise correction. The second continuum is C-PCM, with 1.2 times the van der Waals radii (1.32 Å for H, and at least 2.4 Å for metals) and no surface tensions. The values in a vacuum are on the same structures. There most ions with two or more negative charges don't bind their last electrons, which only the basis holds in. CCSD(T) is a composite estimate of its basis limit in a vacuum, with ωB97M-V's solvation energy added: Hartree–Fock in quadruple zeta, MP2's correlation extrapolated from triple and quadruple zeta (both by PySCF), and Psi4's DLPNO-CCSD(T) less its local MP2 in triple zeta, with its normal cut-offs, but for a tight one on pairs and looser ones on triples. The bases are jun-cc-pV(n+d)Z for H, B to F and Al to Cl, cc-pwCVnZ for the d block, and aug-cc-pwCVnZ less its highest diffuse shell for the heavier p block, with core potentials from Cu on. The d block's outer cores and the heavier p block's d shells are correlated, and other cores are frozen. On 14 small reactions of ours, the local approximation was 0.014 eV (0.6% of their mean size) from canonical CCSD(T) on average, and at most 0.04 eV (3%), and bound every complex a little too weakly. The local approximation can err more for a metal's oxo ions than for other species. On seven such reactions it was within 0.04 eV of canonical CCSD(T) for four, and off by 1.0, 2.2 and 2.3 powers of ten for the rest, the last being for HMnO₄'s pKa with no outer waters, which it puts at −2.0 against the canonical −4.3 (about 50% off).", "water": "With outer waters, a water molecule's chemical potential is the step from (H₂O)₁₂ to (H₂O)₁₃, by the means of about 16 searches of each. Without them, it's that of one molecule in the continuum, at 55.34 mol/L.", "properties": "Charges, spins and Wiberg's bond orders are of ωB97M-V's orbitals in SMD, in intrinsic atomic orbitals that are built on the free atoms' Hartree–Fock orbitals. The frontier levels are that calculation's too, where the lowest empty one is often a diffuse state, and the dipole is about the centre of mass.", "tests": "Of 464 species that were searched again with twice the starts, 13 came out over 14 kJ/mol lower with outer waters, which is 2.5 powers of ten in a constant, and 13 as much higher. The largest fall was 25 kJ/mol. Of 925 searches of outer waters on ions that had several, 1 ended over 25 kJ/mol above their middle one, or the lower of two. Such a stray is left out, but wouldn't be noticed in a complex with a ligand, which nearly always has only one. In 189 reactions with no outer waters, ωB97M-V/def2-QZVPPD was 2.9 kJ/mol from the main method on average (4.2% of their free energies' mean size). In 189 reactions with no outer waters, ωB97M-V by Psi4 was 0.9 kJ/mol from the main method on average (1.3% of their free energies' mean size).", "runs": "The runs below include those on rival forms, whose warnings needn't apply to the forms that are used."}, "results": [{"model": "with 12 outer waters", "equation": "[WO₂(C₂H₃O₂)(OH)₂(H₂O)]⁻ + C₂H₄O₂ ⇌ [WO₂(C₂H₃O₂)₂(OH)(H₂O)]⁻ + H₂O", "known_error": "We found too few measured constants of this sort to check it. As a rough guide, this is the check of our binding constants. Against 553 binding constants that were measured, or follow from measured constants, ωB97M-V's values with 12 outer waters were 2.5 powers of ten off on average (50% of their mean size), with a mean error of +1.8.", "scatter": "Independent searches of one solute's outer waters scatter by about 6 kJ/mol, which here is a standard deviation of about 1.5 in the value.", "log₁₀ K of exchange": {"ωB97M-V": 0.8, "PBE0-D3(BJ)": 0.7}}, {"model": "with no outer waters", "equation": "[WO₂(C₂H₃O₂)(OH)₂(H₂O)]⁻ + C₂H₄O₂ ⇌ [WO₂(C₂H₃O₂)₂(OH)(H₂O)]⁻ + H₂O", "known_error": "We found too few measured constants of this sort to check it. As a rough guide, this is the check of our binding constants. Against 553 binding constants that were measured, or follow from measured constants, ωB97M-V's values with no outer waters were 9.3 powers of ten off on average (185% of their mean size), with a mean error of +9.3.", "log₁₀ K of exchange": {"ωB97M-V": -1.3, "PBE0-D3(BJ)": -1.7, "r²SCAN-D4": -1.8, "LC-ωPBE-D3(BJ)": -1.4}, "in_another_continuum": {"ωB97M-V in C-PCM": -1.7}}], "free_energy's_parts_kJ_per_mol": {"ωB97M-V energy in a vacuum": 19.2, "ωB97M-V SMD solvation": -24.2, "B3LYP-D4 nuclear motion, with spin and symmetry": 12.3, "total with no outer waters": 7.4, "ωB97M-V change to the model with outer waters": -12.1, "total with 12 outer waters": -4.7}, "species": [{"species": "[WO₂(C₂H₃O₂)(OH)₂(H₂O)]⁻", "spin": "singlet", "coordination_number": 6, "shape": "distorted octahedral", "opposite_each_other": ["H₂O and O", "O and carboxyl O of C₂H₃O₂", "OH and OH"], "bonds_to_the_centre": [{"donor": "carboxyl O of C₂H₃O₂", "B3LYP-D4_lengths_Å": [2.221], "ωB97M-V_bond_orders": [0.3]}, {"donor": "O", "B3LYP-D4_lengths_Å": [1.743, 1.745], "ωB97M-V_bond_orders": [1.62, 1.61]}, {"donor": "OH", "B3LYP-D4_lengths_Å": [1.953, 1.96], "ωB97M-V_bond_orders": [0.73, 0.72]}, {"donor": "H₂O", "B3LYP-D4_lengths_Å": [2.355], "ωB97M-V_bond_orders": [0.21]}], "ωB97M-V_charges_e": {"W": 2.05, "C₂H₃O₂": -0.65, "H₂O": 0.03, "O, on average": -0.76, "OH, on average": -0.46}, "most_positive_proton": {"on": "O", "ωB97M-V_charge_e": 0.42, "B3LYP-D4_bond_length_Å": 0.97}, "ωB97M-V_levels_eV": {"highest filled": -10.377, "lowest empty": 0.893}, "ωB97M-V_dipole_D": 7.62, "ωB97M-V_SMD_solvation_energy_kJ_per_mol": -287.7, "CCSD_T1_diagnostic": 0.0204, "B3LYP-D4_zero_point_energy_kJ_per_mol": 283.4, "symmetry_number": 1, "searched": {"relaxations by the learned potential": 1056, "constitutions ranked by DFT": 87, "forms that DFT began to relax": 27}, "other_forms": [{"form": "[WO₂(C₂H₃O₂)(OH)₂]⁻", "spin": "singlet", "shape": "octahedral", "donors": {"carboxyl O of C₂H₃O₂": 2, "OH": 2, "O": 2}, "free_energy_above_it_with_no_outer_waters_kJ_per_mol": {"ωB97M-V": -7.2, "PBE0-D3(BJ)": -3.8, "r²SCAN-D4": -1.9, "LC-ωPBE-D3(BJ)": -8.1}}, {"form": "[WO₂(C₂H₃O₂)(OH)₂]⁻", "spin": "singlet", "shape": "trigonal bipyramidal", "donors": {"carboxyl O of C₂H₃O₂": 1, "O": 2, "OH": 2}, "free_energy_above_it_with_no_outer_waters_kJ_per_mol": {"ωB97M-V": -0.4, "PBE0-D3(BJ)": -5.6, "r²SCAN-D4": 0.7, "LC-ωPBE-D3(BJ)": -2.5}}], "forms_compared_with_outer_waters": {"about": "Each is from its own search, and as DFT left it. Their free energies are by ωB97M-V and the learned potential's vibrations, and are unsure by about 10 kJ/mol. ", "forms": [{"form": "[WO₂(C₂H₃O₂)(OH)₂(H₂O)]⁻", "spin": "singlet", "shape": "octahedral", "donors": {"carboxyl O of C₂H₃O₂": 1, "H₂O": 1, "O": 2, "OH": 2}, "free_energy_kJ_per_mol": 0}, {"form": "[WO₂(C₂H₃O₂)(OH)₂]⁻", "spin": "singlet", "shape": "octahedral", "donors": {"carboxyl O of C₂H₃O₂": 2, "OH": 2, "O": 2}, "free_energy_kJ_per_mol": 13}]}, "its_clusters_with_outer_waters": [{"hydrogen_bonds_given_to_the_outer_waters": 3, "hydrogen_bonds_taken_from_them": 7, "ωB97M-V_charge_on_them_e": -0.18, "B3LYP-D4_bonds_to_the_centre_Å": {"carboxyl O of C₂H₃O₂": [2.212], "O": [1.739, 1.758], "OH": [1.946, 1.954], "H₂O": [2.326]}, "ωB97M-V_chemical_potential_less_that_with_no_outer_waters_kJ_per_mol": -0.7}]}, {"species": "C₂H₄O₂", "spin": "singlet", "the_ligands'_movable_protons_are_on": {"carboxyl O": 1}, "most_positive_proton": {"on": "O", "ωB97M-V_charge_e": 0.427, "B3LYP-D4_bond_length_Å": 0.976}, "ωB97M-V_most_negative_donor's_charge_e": -0.61, "ωB97M-V_levels_eV": {"highest filled": -10.77, "lowest empty": 0.988}, "ωB97M-V_dipole_D": 2.73, "ωB97M-V_SMD_solvation_energy_kJ_per_mol": -27.4, "CCSD_T1_diagnostic": 0.0145, "B3LYP-D4_zero_point_energy_kJ_per_mol": 159.4, "symmetry_number": 1, "searched": {"relaxations by the learned potential": 132, "constitutions ranked by DFT": 1, "forms that DFT began to relax": 3}, "its_clusters_with_outer_waters": [{"hydrogen_bonds_given_to_the_outer_waters": 1, "hydrogen_bonds_taken_from_them": 2, "ωB97M-V_charge_on_them_e": 0.03, "ωB97M-V_chemical_potential_less_that_with_no_outer_waters_kJ_per_mol": 9.3}, {"hydrogen_bonds_given_to_the_outer_waters": 1, "hydrogen_bonds_taken_from_them": 3, "ωB97M-V_charge_on_them_e": -0.03, "ωB97M-V_chemical_potential_less_that_with_no_outer_waters_kJ_per_mol": 13.1}, {"hydrogen_bonds_given_to_the_outer_waters": 1, "hydrogen_bonds_taken_from_them": 2, "ωB97M-V_charge_on_them_e": 0.03, "ωB97M-V_chemical_potential_less_that_with_no_outer_waters_kJ_per_mol": 9.5}]}, {"species": "[WO₂(C₂H₃O₂)₂(OH)(H₂O)]⁻", "spin": "singlet", "coordination_number": 6, "shape": "distorted octahedral", "opposite_each_other": ["H₂O and O", "O and carboxyl O of C₂H₃O₂", "OH and carboxyl O of C₂H₃O₂"], "bonds_to_the_centre": [{"donor": "carboxyl O of C₂H₃O₂", "B3LYP-D4_lengths_Å": [2.045, 2.191], "ωB97M-V_bond_orders": [0.49, 0.32]}, {"donor": "O", "B3LYP-D4_lengths_Å": [1.737, 1.741], "ωB97M-V_bond_orders": [1.65, 1.66]}, {"donor": "OH", "B3LYP-D4_lengths_Å": [1.91], "ωB97M-V_bond_orders": [0.86]}, {"donor": "H₂O", "B3LYP-D4_lengths_Å": [2.384], "ωB97M-V_bond_orders": [0.19]}], "ωB97M-V_charges_e": {"W": 2.05, "C₂H₃O₂, on average": -0.63, "O, on average": -0.73, "OH": -0.46, "H₂O": 0.13}, "most_positive_proton": {"on": "O", "ωB97M-V_charge_e": 0.432, "B3LYP-D4_bond_length_Å": 0.971}, "ωB97M-V_levels_eV": {"highest filled": -10.198, "lowest empty": 0.74}, "ωB97M-V_dipole_D": 13.29, "ωB97M-V_SMD_solvation_energy_kJ_per_mol": -308.5, "CCSD_T1_diagnostic": 0.02, "B3LYP-D4_zero_point_energy_kJ_per_mol": 381.2, "symmetry_number": 0.5, "searched": {"relaxations by the learned potential": 440, "constitutions ranked by DFT": 48, "forms that DFT began to relax": 18}, "other_forms": [{"form": "[WO₂(C₂H₃O₂)₂(OH)]⁻", "spin": "singlet", "shape": "octahedral", "donors": {"carboxyl O of C₂H₃O₂": 3, "OH": 1, "O": 2}, "free_energy_above_it_with_no_outer_waters_kJ_per_mol": {"ωB97M-V": -13.3, "PBE0-D3(BJ)": -15.2, "r²SCAN-D4": -14.2, "LC-ωPBE-D3(BJ)": -15.3}}, {"form": "[WO₃(C₂H₃O₂)(C₂H₄O₂)]⁻", "spin": "singlet", "shape": "octahedral", "donors": {"carboxyl O of C₂H₄O₂": 1, "carboxyl O of C₂H₃O₂": 2, "O": 3}, "the_ligands'_movable_protons_are_on": {"carboxyl O": 1}, "free_energy_above_it_with_no_outer_waters_kJ_per_mol": {"ωB97M-V": -2.2, "PBE0-D3(BJ)": -6.4, "r²SCAN-D4": -6.6, "LC-ωPBE-D3(BJ)": -3.2}}], "B3LYP-D4_harmonic_wavenumbers_cm⁻¹": "30 40 46 55 69 73 74 92 129 151 156 174 190 198 215 258 262 279 294 321 353 458 506 541 584 608 615 639 661 665 797 877 937 941 958 1019 1026 1045 1046 1129 1292 1339 1373 1406 1410 1422 1423 1429 1573 1580 1666 3045 3046 3067 3126 3127 3165 3168 3745 3820", "B3LYP-D4_atoms_Å": "W 0.000 0.000 0.000; O 1.748 0.287 -1.020; C 2.983 0.381 -0.575; C 4.007 0.534 -1.670; O 3.276 0.353 0.619; H 3.785 1.443 -2.251; H 3.936 -0.320 -2.361; H 5.020 0.596 -1.254; O -0.577 1.303 -1.664; C -1.697 1.607 -2.224; C -1.623 2.628 -3.331; O -2.791 1.103 -1.885; H -0.932 2.271 -4.110; H -2.612 2.818 -3.766; H -1.207 3.565 -2.930; O 0.551 -1.355 0.943; O -1.860 -0.431 0.015; O -0.063 -1.498 -1.854; O 0.122 1.338 1.101; H -2.398 0.099 -0.645; H 0.543 -1.240 -2.568; H -0.939 -1.565 -2.268", "forms_compared_with_outer_waters": {"about": "Each is from its own search, and as DFT left it. Their free energies are by ωB97M-V and the learned potential's vibrations, and are unsure by about 10 kJ/mol. ", "forms": [{"form": "[WO₂(C₂H₃O₂)₂(OH)(H₂O)]⁻", "spin": "singlet", "shape": "octahedral", "donors": {"carboxyl O of C₂H₃O₂": 2, "O": 2, "OH": 1, "H₂O": 1}, "free_energy_kJ_per_mol": 0}, {"form": "[WO₂(C₂H₃O₂)₂(OH)]⁻", "spin": "singlet", "shape": "octahedral", "donors": {"carboxyl O of C₂H₃O₂": 3, "OH": 1, "O": 2}, "free_energy_kJ_per_mol": 15}]}, "its_clusters_with_outer_waters": [{"hydrogen_bonds_given_to_the_outer_waters": 2, "hydrogen_bonds_taken_from_them": 7, "ωB97M-V_charge_on_them_e": -0.2, "B3LYP-D4_bonds_to_the_centre_Å": {"carboxyl O of C₂H₃O₂": [2.041, 2.219], "O": [1.743, 1.748], "OH": [1.911], "H₂O": [2.255]}, "ωB97M-V_chemical_potential_less_that_with_no_outer_waters_kJ_per_mol": -11.1}], "the_first_cluster's_B3LYP-D4_atoms_Å": "W 0.000 0.000 0.000; O 1.623 0.424 -1.163; C 2.894 0.213 -0.927; C 3.815 0.792 -1.966; O 3.304 -0.393 0.066; H 3.753 1.890 -1.913; H 3.482 0.491 -2.971; H 4.849 0.473 -1.795; O -0.444 2.058 -0.703; C -1.533 2.653 -1.042; C -1.398 4.034 -1.622; O -2.661 2.129 -0.880; H -0.571 4.061 -2.347; H -2.334 4.360 -2.090; H -1.144 4.729 -0.805; O 0.300 -1.713 0.181; O -1.878 -0.019 0.356; O -0.672 -0.311 -2.130; O 0.670 0.666 1.465; H -2.375 0.753 -0.053; H -0.066 -0.890 -2.663; H -1.597 -0.664 -2.278; O -3.416 -2.296 -0.022; H -2.892 -1.502 0.230; H -2.732 -2.982 -0.178; O 2.770 2.478 2.011; H 2.091 1.777 1.921; H 3.629 2.021 1.867; O 0.882 -2.054 -3.483; H 1.457 -1.779 -4.212; H 1.470 -2.471 -2.793; O 2.946 4.547 -2.521; H 2.536 4.217 -1.683; H 3.043 3.758 -3.073; O 2.236 -3.136 -1.428; H 1.741 -2.624 -0.759; H 1.895 -4.055 -1.322; O -1.186 -3.917 -0.737; H -0.633 -3.153 -0.461; H -1.305 -3.801 -1.708; O 1.727 3.767 -0.209; H 0.990 3.151 -0.407; H 2.197 3.353 0.552; O -5.062 3.310 -1.555; H -5.246 3.024 -2.462; H -4.187 2.909 -1.342; O 1.006 -5.600 -0.980; H 0.879 -6.144 -1.772; H 0.151 -5.119 -0.861; O -1.431 -3.500 -3.483; H -0.566 -3.053 -3.652; H -1.490 -4.233 -4.114; O -3.056 -1.404 -2.656; H -3.339 -1.723 -1.768; H -2.642 -2.192 -3.070; O 5.150 1.045 1.537; H 4.655 0.433 0.948; H 5.762 1.514 0.949"}], "run_times": ["a search by a learned potential (OrbMol-v2, with a cheap continuum), with single points by B3LYP-D4 in C-PCM water in PySCF, 3 runs (3 to 20 atoms): 18 to 381 s each on 8 vCPUs (AMD EPYC).", "relaxation of the likeliest forms by B3LYP-D4 in C-PCM water, in PySCF, 7 runs (14 to 22 atoms): 106 to 573 s each on 8 vCPUs (AMD EPYC, Intel Xeon).", "a search by a learned potential (OrbMol-v2, with a cheap continuum), with single points and forces by B3LYP-D4 in C-PCM water in PySCF, 2 runs (20 atoms): 420 to 650 s each on 8 vCPUs (AMD EPYC).", "a search by a learned potential (OrbMol-v2, with a cheap continuum and a closed-shell stand-in for the centre), with single points by B3LYP-D4 in C-PCM water in PySCF (20 atoms): 255 s on 8 vCPUs (AMD EPYC).", "a search by a learned potential (OrbMol-v2, with a cheap continuum and a closed-shell stand-in for the centre), with single points and forces by B3LYP-D4 in C-PCM water in PySCF, 2 runs (20 atoms): 333 to 769 s each on 8 vCPUs (AMD EPYC, Intel Xeon).", "relaxation of the likeliest forms by B3LYP-D4 in C-PCM water, in PySCF, 2 runs (3 to 8 atoms): 17 to 38 s each on 4 vCPUs (AMD EPYC).", "vibrations by B3LYP-D4 in C-PCM water, in PySCF, 2 runs (3 to 8 atoms): 5 to 56 s each on 4 vCPUs (AMD EPYC).", "def2-TZVPD single points in PySCF, in four functionals in SMD water, and in ωB97M-V also in C-PCM and a vacuum, 21 runs (3 to 22 atoms): 11 to 1,265 s each on 4 vCPUs (AMD EPYC, Intel Xeon).", "vibrations by B3LYP-D4 in C-PCM water, in PySCF, 6 runs (14 to 22 atoms): 184 to 547 s each on 16 vCPUs (AMD EPYC, Intel Xeon).", "a search for forms with more bound waters by a learned potential (OrbMol-v2, with a cheap continuum), with single points by B3LYP-D4 in C-PCM water in PySCF, 2 runs (20 to 25 atoms): 55 to 110 s each on 8 vCPUs (AMD EPYC).", "a search of outer waters by a learned potential (OrbMol-v2, with a cheap continuum), 7 runs (44 to 58 atoms): 580 to 1,534 s each on 32 vCPUs (AMD EPYC, Intel Xeon).", "relaxation with outer waters by B3LYP-D4 in C-PCM water, in PySCF, 11 runs (44 to 58 atoms): 288 to 3,376 s each on 16 vCPUs (AMD EPYC, Intel Xeon).", "a search of outer waters by a learned potential (OrbMol-v2, with a cheap continuum), with a closed-shell stand-in for the centre, 4 runs (50 to 58 atoms): 1,406 to 1,691 s each on 32 vCPUs (AMD EPYC).", "def2-TZVPD single points in PySCF, in three functionals in SMD water, 3 runs (53 to 58 atoms): 1,046 to 1,225 s each on 32 vCPUs (AMD EPYC, Intel Xeon).", "def2-TZVPD single points in PySCF, in three functionals in SMD water (50 atoms): 1,194 s on 16 vCPUs (AMD EPYC).", "vibrations with outer waters by B3LYP-D4 in C-PCM water, in PySCF, 8 runs (44 to 58 atoms): 1,165 to 2,612 s each on 32 vCPUs (AMD EPYC, Intel Xeon).", "def2-TZVPD single points in PySCF, in three functionals in SMD water, 3 runs (44 atoms): 1,020 to 1,484 s each on 8 vCPUs (AMD EPYC, Intel Xeon).", "a search by a learned potential (OrbMol-v2, with a cheap continuum), with single points and forces by B3LYP-D4 in C-PCM water in PySCF (25 atoms): 511 s on 16 vCPUs (Intel Xeon).", "a search by a learned potential (OrbMol-v2, with a cheap continuum and a closed-shell stand-in for the centre), with single points and forces by B3LYP-D4 in C-PCM water in PySCF (25 atoms): 598 s on 16 vCPUs (AMD EPYC)."]}